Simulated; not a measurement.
{"material": "amorphous TiO₂ on 4H-SiC", "family": "amorphous insulators on GaN and silicon carbide", "design": {"channel": "4H-SiC", "host": "Ti", "guest": null, "share": 0.3, "nitrogen": 0}, "what": "one periodic stack of amorphous TiO₂ and 4H-SiC(0001), with two interfaces", "formula": "Ti32C120H24O76Si120", "method": "Quenched from the melt with the learned potential PET-MAD, and partly relaxed in r²SCAN with the channel's inner planes held. The barriers use this stack's line-up, HSE06 edges for the channel, and dielectric-dependent PBE0 edges for the vibrating glass. The channel is two mirrored halves, whose backs are capped with hydrogen and face each other across a gap.", "check_against_measurements": {"summary": "Barriers for holes were compared with 18 photoemission values from three groups, mostly of simple oxides on GaN. A change of insulator within one group's values was 0.63 eV off, against 1.03 eV for predicting no change, but among the metal oxides alone it was hardly better than predicting no change. Barriers for electrons failed the same check (1.6 eV off, no better than no change), and oxynitrides, the interface's own dipole and the other properties are unchecked.", "properties": {"barrier for holes": {"bar": "missed, with an error in a change of 0.63 eV, where 0.5 was allowed and predicting no change gives 1.03", "least_change_taken_as_resolved": "0.65 eV"}}, "failed": {"barrier for electrons": "an error in a change of 1.63 eV, against a bar of 0.50 and 1.60 for predicting no change"}}, "caveats": ["The hybrid's gaps of these glasses can miss those of real films by about 2 eV either way. Silica's is 9.9 eV against a measured 8.9 (Afanas'ev and Stesmans, 2000), and MgO's barriers on GaN are 2.3 eV for holes and 0.1 for electrons, against a measured 1.2 and 2.8 (Supardan and colleagues, 2019)."], "caution": "Some of these results are doubtful; see the notes after them.", "quench_ps": 13.8, "barriers_ev": {"electrons": -0.166, "holes": 1.69}, "r2scan_gap_at_one_k_point_ev": 1.691, "largest_force_left_ev_angstrom": 0.062, "structure_from_learned_potential": {"lattice_angstrom": [[9.228, 5.328, 0.0], [-9.228, 5.328, 0.0], [0.0, 0.0, 44.891]], "sites_fractional": [["Si", 0.9955, 0.5059, 0.6129], ["Si", 0.1723, 0.8349, 0.6105], ["Si", 0.0066, 0.0037, 0.6109], ["Si", 0.1694, 0.332, 0.6111], ["Si", 0.3309, 0.6601, 0.6112], ["Si", 0.3373, 0.1707, 0.6098], ["Si", 0.5016, 0.5017, 0.6098], ["Si", 0.6675, 0.8327, 0.6095], ["Si", 0.5028, 0.0, 0.6109], ["Si", 0.6647, 0.3342, 0.6102], ["Si", 0.8324, 0.6678, 0.6094], ["Si", 0.8325, 0.1645, 0.6109], ["C", 0.1662, 0.6655, 0.5972], ["C", 0.3372, 0.0024, 0.5969], ["C", 0.1691, 0.1679, 0.5957], ["C", 0.3333, 0.4977, 0.5959], ["C", 0.4985, 0.831, 0.5969], ["C", 0.501, 0.3356, 0.5955], ["C", 0.6671, 0.6679, 0.5955], ["C", 0.8366, 0.0002, 0.5967], ["C", 0.6678, 0.1673, 0.5967], ["C", 0.8317, 0.5006, 0.5961], ["C", 0.0036, 0.8347, 0.5972], ["C", 0.0004, 0.3363, 0.5994], ["Si", 0.1662, 0.666, 0.5549], ["Si", 0.3341, 0.0004, 0.5546], ["Si", 0.1671, 0.1671, 0.5542], ["Si", 0.3331, 0.4993, 0.5543], ["Si", 0.4993, 0.8327, 0.5547], ["Si", 0.5, 0.3338, 0.5541], ["Si", 0.6665, 0.6667, 0.554], ["Si", 0.8341, 0.0001, 0.5545], ["Si", 0.6667, 0.1667, 0.5546], ["Si", 0.8331, 0.4999, 0.5544], ["Si", 0.0008, 0.8338, 0.5547], ["Si", 0.0001, 0.3343, 0.5555], ["C", 0.1667, 0.5, 0.5405], ["C", 0.3333, 0.8333, 0.5405], ["C", 0.1667, 1.0, 0.5405], ["C", 0.3333, 0.3333, 0.5405], ["C", 0.5, 0.6667, 0.5405], ["C", 0.5, 0.1667, 0.5405], ["C", 0.6667, 0.5, 0.5405], ["C", 0.8333, 0.8333, 0.5405], ["C", 0.6667, 1.0, 0.5405], ["C", 0.8333, 0.3333, 0.5405], ["C", 0.0, 0.6667, 0.5405], ["C", 0.0, 0.1667, 0.5405], ["Si", 0.1667, 0.5, 0.4983], ["Si", 0.3333, 0.8333, 0.4983], ["Si", 0.1667, 1.0, 0.4983], ["Si", 0.3333, 0.3333, 0.4983], ["Si", 0.5, 0.6667, 0.4983], ["Si", 0.5, 0.1667, 0.4983], ["Si", 0.6667, 0.5, 0.4983], ["Si", 0.8333, 0.8333, 0.4983], ["Si", 0.6667, 1.0, 0.4983], ["Si", 0.8333, 0.3333, 0.4983], ["Si", 0.0, 0.6667, 0.4983], ["Si", 0.0, 0.1667, 0.4983], ["C", 0.1667, 0.6667, 0.4842], ["C", 0.3333, 0.0, 0.4842], ["C", 0.1667, 0.1667, 0.4842], ["C", 0.3333, 0.5, 0.4842], ["C", 0.5, 0.8333, 0.4842], ["C", 0.5, 0.3333, 0.4842], ["C", 0.6667, 0.6667, 0.4842], ["C", 0.8333, 0.0, 0.4842], ["C", 0.6667, 0.1667, 0.4842], ["C", 0.8333, 0.5, 0.4842], ["C", 0.0, 0.8333, 0.4842], ["C", 0.0, 0.3333, 0.4842], ["Si", 0.1667, 0.6667, 0.4422], ["Si", 0.3333, 0.0, 0.4422], ["Si", 0.1667, 0.1667, 0.4422], ["Si", 0.3333, 0.5, 0.4422], ["Si", 0.5, 0.8333, 0.4422], ["Si", 0.5, 0.3333, 0.4422], ["Si", 0.6667, 0.6667, 0.4422], ["Si", 0.8333, 0.0, 0.4422], ["Si", 0.6667, 0.1667, 0.4422], ["Si", 0.8333, 0.5, 0.4422], ["Si", 0.0, 0.8333, 0.4422], ["Si", 0.0, 0.3333, 0.4422], ["C", 1.0, 0.5, 0.4283], ["C", 0.1667, 0.8333, 0.4283], ["C", 0.0, 0.0, 0.4283], ["C", 0.1667, 0.3333, 0.4283], ["C", 0.3333, 0.6667, 0.4283], ["C", 0.3333, 0.1667, 0.4283], ["C", 0.5, 0.5, 0.4283], ["C", 0.6667, 0.8333, 0.4283], ["C", 0.5, 1.0, 0.4283], ["C", 0.6667, 0.3333, 0.4283], ["C", 0.8333, 0.6667, 0.4283], ["C", 0.8333, 0.1667, 0.4283], ["Si", 1.0, 0.5, 0.3861], ["Si", 0.1667, 0.8333, 0.3861], ["Si", 0.0, 0.0, 0.3861], ["Si", 0.1667, 0.3333, 0.3861], ["Si", 0.3333, 0.6667, 0.3861], ["Si", 0.3333, 0.1667, 0.3861], ["Si", 0.5, 0.5, 0.3861], ["Si", 0.6667, 0.8333, 0.3861], ["Si", 0.5, 1.0, 0.3861], ["Si", 0.6667, 0.3333, 0.3861], ["Si", 0.8333, 0.6667, 0.3861], ["Si", 0.8333, 0.1667, 0.3861], ["C", 0.1667, 0.6667, 0.3721], ["C", 0.3333, 0.0, 0.3721], ["C", 0.1667, 0.1667, 0.3721], ["C", 0.3333, 0.5, 0.3721], ["C", 0.5, 0.8333, 0.3721], ["C", 0.5, 0.3333, 0.3721], ["C", 0.6667, 0.6667, 0.3721], ["C", 0.8333, 0.0, 0.3721], ["C", 0.6667, 0.1667, 0.3721], ["C", 0.8333, 0.5, 0.3721], ["C", 0.0, 0.8333, 0.3721], ["C", 0.0, 0.3333, 0.3721], ["H", 0.1667, 0.6667, 0.3482], ["H", 0.3333, 0.0, 0.3482], ["H", 0.1667, 0.1667, 0.3482], ["H", 0.3333, 0.5, 0.3482], ["H", 0.5, 0.8333, 0.3482], ["H", 0.5, 0.3333, 0.3482], ["H", 0.6667, 0.6667, 0.3482], ["H", 0.8333, 0.0, 0.3482], ["H", 0.6667, 0.1667, 0.3482], ["H", 0.8333, 0.5, 0.3482], ["H", 0.0, 0.8333, 0.3482], ["H", 0.0, 0.3333, 0.3482], ["Si", 0.9993, 0.5049, 0.0013], ["Si", 0.1645, 0.8355, 0.0011], ["Si", 0.998, 0.0053, 0.9994], ["Si", 0.1639, 0.3351, 0.9998], ["Si", 0.3302, 0.6727, 0.9979], ["Si", 0.3294, 0.17, 0.9993], ["Si", 0.5053, 0.5052, 0.9984], ["Si", 0.6663, 0.8388, 0.0018], ["Si", 0.501, 0.0064, 0.9992], ["Si", 0.6663, 0.3342, 0.9999], ["Si", 0.8314, 0.6724, 0.9995], ["Si", 0.8324, 0.171, 0.0015], ["C", 0.1657, 0.6694, 0.0148], ["C", 0.3327, 0.0041, 0.0131], ["C", 0.1645, 0.1696, 0.0142], ["C", 0.334, 0.5043, 0.0115], ["C", 0.4969, 0.8367, 0.0132], ["C", 0.4987, 0.3351, 0.0131], ["C", 0.6661, 0.671, 0.0146], ["C", 0.834, 0.0049, 0.0149], ["C", 0.6661, 0.1691, 0.015], ["C", 0.8318, 0.5041, 0.0135], ["C", 0.9986, 0.8385, 0.0136], ["C", 0.9998, 0.338, 0.0145], ["Si", 0.1668, 0.6669, 0.0563], ["Si", 0.3335, 0.001, 0.0557], ["Si", 0.1662, 0.167, 0.056], ["Si", 0.3337, 0.5011, 0.055], ["Si", 0.4989, 0.8337, 0.0557], ["Si", 0.4996, 0.3335, 0.0555], ["Si", 0.6664, 0.667, 0.0561], ["Si", 0.8338, 0.0008, 0.0565], ["Si", 0.6663, 0.1668, 0.0564], ["Si", 0.8329, 0.5007, 0.0559], ["Si", 0.9995, 0.8344, 0.0558], ["Si", 0.0002, 0.3342, 0.0563], ["C", 0.1667, 0.5, 0.07], ["C", 0.3333, 0.8333, 0.07], ["C", 0.1667, 1.0, 0.07], ["C", 0.3333, 0.3333, 0.07], ["C", 0.5, 0.6667, 0.07], ["C", 0.5, 0.1667, 0.07], ["C", 0.6667, 0.5, 0.07], ["C", 0.8333, 0.8333, 0.07], ["C", 0.6667, 1.0, 0.07], ["C", 0.8333, 0.3333, 0.07], ["C", 0.0, 0.6667, 0.07], ["C", 0.0, 0.1667, 0.07], ["Si", 0.1667, 0.5, 0.1122], ["Si", 0.3333, 0.8333, 0.1122], ["Si", 0.1667, 1.0, 0.1122], ["Si", 0.3333, 0.3333, 0.1122], ["Si", 0.5, 0.6667, 0.1122], ["Si", 0.5, 0.1667, 0.1122], ["Si", 0.6667, 0.5, 0.1122], ["Si", 0.8333, 0.8333, 0.1122], ["Si", 0.6667, 1.0, 0.1122], ["Si", 0.8333, 0.3333, 0.1122], ["Si", 0.0, 0.6667, 0.1122], ["Si", 0.0, 0.1667, 0.1122], ["C", 0.1667, 0.6667, 0.1262], ["C", 0.3333, 0.0, 0.1262], ["C", 0.1667, 0.1667, 0.1262], ["C", 0.3333, 0.5, 0.1262], ["C", 0.5, 0.8333, 0.1262], ["C", 0.5, 0.3333, 0.1262], ["C", 0.6667, 0.6667, 0.1262], ["C", 0.8333, 0.0, 0.1262], ["C", 0.6667, 0.1667, 0.1262], ["C", 0.8333, 0.5, 0.1262], ["C", 0.0, 0.8333, 0.1262], ["C", 0.0, 0.3333, 0.1262], ["Si", 0.1667, 0.6667, 0.1683], ["Si", 0.3333, 0.0, 0.1683], ["Si", 0.1667, 0.1667, 0.1683], ["Si", 0.3333, 0.5, 0.1683], ["Si", 0.5, 0.8333, 0.1683], ["Si", 0.5, 0.3333, 0.1683], ["Si", 0.6667, 0.6667, 0.1683], ["Si", 0.8333, 0.0, 0.1683], ["Si", 0.6667, 0.1667, 0.1683], ["Si", 0.8333, 0.5, 0.1683], ["Si", 0.0, 0.8333, 0.1683], ["Si", 0.0, 0.3333, 0.1683], ["C", 1.0, 0.5, 0.1822], ["C", 0.1667, 0.8333, 0.1822], ["C", 0.0, 0.0, 0.1822], ["C", 0.1667, 0.3333, 0.1822], ["C", 0.3333, 0.6667, 0.1822], ["C", 0.3333, 0.1667, 0.1822], ["C", 0.5, 0.5, 0.1822], ["C", 0.6667, 0.8333, 0.1822], ["C", 0.5, 1.0, 0.1822], ["C", 0.6667, 0.3333, 0.1822], ["C", 0.8333, 0.6667, 0.1822], ["C", 0.8333, 0.1667, 0.1822], ["Si", 1.0, 0.5, 0.2244], ["Si", 0.1667, 0.8333, 0.2244], ["Si", 0.0, 0.0, 0.2244], ["Si", 0.1667, 0.3333, 0.2244], ["Si", 0.3333, 0.6667, 0.2244], ["Si", 0.3333, 0.1667, 0.2244], ["Si", 0.5, 0.5, 0.2244], ["Si", 0.6667, 0.8333, 0.2244], ["Si", 0.5, 1.0, 0.2244], ["Si", 0.6667, 0.3333, 0.2244], ["Si", 0.8333, 0.6667, 0.2244], ["Si", 0.8333, 0.1667, 0.2244], ["C", 0.1667, 0.6667, 0.2384], ["C", 0.3333, 0.0, 0.2384], ["C", 0.1667, 0.1667, 0.2384], ["C", 0.3333, 0.5, 0.2384], ["C", 0.5, 0.8333, 0.2384], ["C", 0.5, 0.3333, 0.2384], ["C", 0.6667, 0.6667, 0.2384], ["C", 0.8333, 0.0, 0.2384], ["C", 0.6667, 0.1667, 0.2384], ["C", 0.8333, 0.5, 0.2384], ["C", 0.0, 0.8333, 0.2384], ["C", 0.0, 0.3333, 0.2384], ["H", 0.1667, 0.6667, 0.2622], ["H", 0.3333, 0.0, 0.2622], ["H", 0.1667, 0.1667, 0.2622], ["H", 0.3333, 0.5, 0.2622], ["H", 0.5, 0.8333, 0.2622], ["H", 0.5, 0.3333, 0.2622], ["H", 0.6667, 0.6667, 0.2622], ["H", 0.8333, 0.0, 0.2622], ["H", 0.6667, 0.1667, 0.2622], ["H", 0.8333, 0.5, 0.2622], ["H", 0.0, 0.8333, 0.2622], ["H", 0.0, 0.3333, 0.2622], ["O", 0.6945, 0.0376, 0.9172], ["Ti", 0.1836, 0.1526, 0.6731], ["O", 0.1462, 0.5053, 0.9177], ["Ti", 0.68, 0.6186, 0.9341], ["O", 0.5068, 0.5108, 0.6463], ["O", 0.3124, 0.6852, 0.9617], ["O", 0.0844, 0.7985, 0.7982], ["Ti", 0.0962, 0.8845, 0.8835], ["O", 0.0629, 0.0895, 0.7092], ["O", 0.2632, 0.4404, 0.8648], ["O", 0.7099, 0.8748, 0.7014], ["O", 0.0417, 0.8994, 0.7467], ["O", 0.3389, 0.3262, 0.6902], ["O", 0.7724, 0.7005, 0.8038], ["Ti", 0.0566, 0.4974, 0.7245], ["O", 0.9915, 0.1686, 0.8585], ["O", 0.2193, 0.8914, 0.8561], ["O", 0.5194, 0.6061, 0.9105], ["Ti", 0.2985, 0.5841, 0.7837], ["O", 0.9729, 0.5277, 0.6486], ["O", 0.1429, 0.3182, 0.9633], ["O", 0.7387, 0.9449, 0.8115], ["O", 0.5596, 0.2172, 0.9058], ["Ti", 0.3001, 0.2796, 0.8014], ["O", 0.26, 0.2032, 0.8408], ["O", 0.9264, 0.3161, 0.7356], ["Ti", 0.7382, 0.2707, 0.7238], ["O", 0.7799, 0.2727, 0.8633], ["O", 0.1548, 0.0656, 0.9013], ["Ti", 0.3257, 0.5427, 0.8991], ["O", 0.1922, 0.8377, 0.6467], ["O", 0.5689, 0.2649, 0.7043], ["O", 0.4864, 0.4035, 0.8041], ["O", 0.4094, 0.732, 0.8866], ["O", 0.2715, 0.1823, 0.7653], ["O", 0.0978, 0.7478, 0.9089], ["O", 0.68, 0.8578, 0.9658], ["Ti", 0.2489, 0.8453, 0.8183], ["Ti", 0.2158, 0.0532, 0.7359], ["O", 0.6419, 0.2137, 0.7592], ["O", 0.6691, 0.3208, 0.9639], ["O", 0.2742, 0.6936, 0.8122], ["O", 0.9437, 0.8725, 0.8614], ["Ti", 0.8115, 0.9824, 0.9391], ["O", 0.7365, 0.9762, 0.8673], ["O", 0.095, 0.6994, 0.6993], ["O", 0.8378, 0.3158, 0.9165], ["O", 0.2453, 0.0227, 0.693], ["Ti", 0.5109, 0.7761, 0.7214], ["Ti", 0.6034, 0.785, 0.8862], ["O", 0.8638, 0.4712, 0.7085], ["Ti", 0.9041, 0.6023, 0.6787], ["Ti", 0.6151, 0.5683, 0.8258], ["O", 0.0364, 0.0262, 0.647], ["Ti", 0.9959, 0.3433, 0.9374], ["O", 0.5322, 0.5143, 0.9628], ["O", 0.9928, 0.0196, 0.9622], ["O", 0.187, 0.4823, 0.6999], ["O", 0.5031, 0.6566, 0.8034], ["Ti", 0.6804, 0.6931, 0.6753], ["O", 0.7347, 0.5213, 0.9102], ["O", 0.6783, 0.5294, 0.6884], ["Ti", 0.1887, 0.2466, 0.8719], ["O", 0.7695, 0.8252, 0.9154], ["O", 0.981, 0.1783, 0.917], ["O", 0.8351, 0.1767, 0.9648], ["O", 0.5154, 0.9952, 0.6476], ["O", 0.2279, 0.3985, 0.7951], ["O", 0.4966, 0.6327, 0.6933], ["O", 0.3038, 0.1698, 0.9629], ["O", 0.4265, 0.6432, 0.7494], ["O", 0.5702, 0.9109, 0.7586], ["Ti", 0.6679, 0.0045, 0.6699], ["O", 0.8235, 0.6729, 0.6456], ["O", 0.6695, 0.8331, 0.6463], ["O", 0.1542, 0.5754, 0.7581], ["O", 0.8146, 0.1385, 0.6472], ["O", 0.3186, 0.63, 0.647], ["Ti", 0.495, 0.0334, 0.7666], ["O", 0.6949, 0.1095, 0.7023], ["Ti", 0.9502, 0.8435, 0.7862], ["Ti", 0.317, 0.4919, 0.6741], ["O", 0.7942, 0.8447, 0.7562], ["O", 0.4127, 0.0012, 0.8029], ["O", 0.3458, 0.1834, 0.6462], ["O", 0.1828, 0.3238, 0.6477], ["O", 0.1543, 0.8178, 0.965], ["Ti", 0.8977, 0.9132, 0.72], ["O", 0.278, 0.3313, 0.9118], ["O", 0.0038, 0.0049, 0.8064], ["O", 0.8236, 0.6769, 0.9635], ["O", 0.5127, 0.0279, 0.963], ["O", 0.0079, 0.5078, 0.9638], ["Ti", 0.6451, 0.815, 0.7845], ["O", 0.8804, 0.7739, 0.6953], ["O", 0.6463, 0.4483, 0.8526], ["O", 0.4134, 0.8399, 0.6993], ["Ti", 0.256, 0.8567, 0.6847], ["Ti", 0.886, 0.9824, 0.8405], ["Ti", 0.6942, 0.3721, 0.8833], ["O", 0.6502, 0.3334, 0.6461], ["Ti", 0.6396, 0.1751, 0.9375], ["O", 0.3395, 0.9831, 0.7429], ["Ti", 0.1505, 0.6782, 0.941], ["Ti", 0.527, 0.343, 0.6752], ["O", 0.6212, 0.6913, 0.8561], ["Ti", 0.1774, 0.1784, 0.9367], ["Ti", 0.8299, 0.1624, 0.8839]]}, "structure_after_r2scan": {"lattice_angstrom": [[9.228, 5.328, 0.0], [-9.228, 5.328, 0.0], [0.0, 0.0, 44.891]], "sites_fractional": [["Si", 0.9954, 0.5036, 0.6125], ["Si", 0.1715, 0.8327, 0.6103], ["Si", 0.0063, 0.0024, 0.6109], ["Si", 0.1689, 0.3301, 0.6108], ["Si", 0.3306, 0.6585, 0.611], ["Si", 0.3364, 0.168, 0.6097], ["Si", 0.5011, 0.4998, 0.6097], ["Si", 0.6672, 0.8309, 0.6096], ["Si", 0.5024, 0.9984, 0.6104], ["Si", 0.6644, 0.3326, 0.61], ["Si", 0.8321, 0.666, 0.6095], ["Si", 0.8319, 0.1631, 0.6107], ["C", 0.1661, 0.6639, 0.5972], ["C", 0.3364, 0.0004, 0.5968], ["C", 0.1688, 0.1663, 0.5957], ["C", 0.333, 0.4963, 0.596], ["C", 0.4984, 0.8295, 0.597], ["C", 0.5003, 0.3337, 0.5956], ["C", 0.6669, 0.6664, 0.5958], ["C", 0.8361, 0.9988, 0.5969], ["C", 0.6676, 0.1661, 0.5966], ["C", 0.8314, 0.4992, 0.5962], ["C", 0.0029, 0.8331, 0.5974], ["C", 0.0001, 0.3345, 0.5994], ["Si", 0.1662, 0.6657, 0.5548], ["Si", 0.3341, 0.0001, 0.5545], ["Si", 0.1672, 0.1668, 0.5542], ["Si", 0.3331, 0.499, 0.5543], ["Si", 0.4993, 0.8322, 0.5546], ["Si", 0.4998, 0.3335, 0.5541], ["Si", 0.6664, 0.6665, 0.554], ["Si", 0.8341, 0.9997, 0.5546], ["Si", 0.6667, 0.1665, 0.5545], ["Si", 0.833, 0.4997, 0.5544], ["Si", 0.0007, 0.8335, 0.5547], ["Si", 0.9999, 0.3339, 0.5554], ["C", 0.1667, 0.5, 0.5405], ["C", 0.3333, 0.8333, 0.5405], ["C", 0.1667, 1.0, 0.5405], ["C", 0.3333, 0.3333, 0.5405], ["C", 0.5, 0.6667, 0.5405], ["C", 0.5, 0.1667, 0.5405], ["C", 0.6667, 0.5, 0.5405], ["C", 0.8333, 0.8333, 0.5405], ["C", 0.6667, 1.0, 0.5405], ["C", 0.8333, 0.3333, 0.5405], ["C", 0.0, 0.6667, 0.5405], ["C", 0.0, 0.1667, 0.5405], ["Si", 0.1667, 0.5, 0.4983], ["Si", 0.3333, 0.8333, 0.4983], ["Si", 0.1667, 1.0, 0.4983], ["Si", 0.3333, 0.3333, 0.4983], ["Si", 0.5, 0.6667, 0.4983], ["Si", 0.5, 0.1667, 0.4983], ["Si", 0.6667, 0.5, 0.4983], ["Si", 0.8333, 0.8333, 0.4983], ["Si", 0.6667, 1.0, 0.4983], ["Si", 0.8333, 0.3333, 0.4983], ["Si", 0.0, 0.6667, 0.4983], ["Si", 0.0, 0.1667, 0.4983], ["C", 0.1667, 0.6667, 0.4842], ["C", 0.3333, 0.0, 0.4842], ["C", 0.1667, 0.1667, 0.4842], ["C", 0.3333, 0.5, 0.4842], ["C", 0.5, 0.8333, 0.4842], ["C", 0.5, 0.3333, 0.4842], ["C", 0.6667, 0.6667, 0.4842], ["C", 0.8333, 0.0, 0.4842], ["C", 0.6667, 0.1667, 0.4842], ["C", 0.8333, 0.5, 0.4842], ["C", 0.0, 0.8333, 0.4842], ["C", 0.0, 0.3333, 0.4842], ["Si", 0.1667, 0.6667, 0.4422], ["Si", 0.3333, 0.0, 0.4422], ["Si", 0.1667, 0.1667, 0.4422], ["Si", 0.3333, 0.5, 0.4422], ["Si", 0.5, 0.8333, 0.4422], ["Si", 0.5, 0.3333, 0.4422], ["Si", 0.6667, 0.6667, 0.4422], ["Si", 0.8333, 0.0, 0.4422], ["Si", 0.6667, 0.1667, 0.4422], ["Si", 0.8333, 0.5, 0.4422], ["Si", 0.0, 0.8333, 0.4422], ["Si", 0.0, 0.3333, 0.4422], ["C", 1.0, 0.5, 0.4283], ["C", 0.1667, 0.8333, 0.4283], ["C", 0.0, 0.0, 0.4283], ["C", 0.1667, 0.3333, 0.4283], ["C", 0.3333, 0.6667, 0.4283], ["C", 0.3333, 0.1667, 0.4283], ["C", 0.5, 0.5, 0.4283], ["C", 0.6667, 0.8333, 0.4283], ["C", 0.5, 1.0, 0.4283], ["C", 0.6667, 0.3333, 0.4283], ["C", 0.8333, 0.6667, 0.4283], ["C", 0.8333, 0.1667, 0.4283], ["Si", 1.0, 0.5, 0.3861], ["Si", 0.1667, 0.8333, 0.3861], ["Si", 0.0, 0.0, 0.3861], ["Si", 0.1667, 0.3333, 0.3861], ["Si", 0.3333, 0.6667, 0.3861], ["Si", 0.3333, 0.1667, 0.3861], ["Si", 0.5, 0.5, 0.3861], ["Si", 0.6667, 0.8333, 0.3861], ["Si", 0.5, 1.0, 0.3861], ["Si", 0.6667, 0.3333, 0.3861], ["Si", 0.8333, 0.6667, 0.3861], ["Si", 0.8333, 0.1667, 0.3861], ["C", 0.1667, 0.6667, 0.3721], ["C", 0.3333, 0.0, 0.3721], ["C", 0.1667, 0.1667, 0.3721], ["C", 0.3333, 0.5, 0.3721], ["C", 0.5, 0.8333, 0.3721], ["C", 0.5, 0.3333, 0.3721], ["C", 0.6667, 0.6667, 0.3721], ["C", 0.8333, 0.0, 0.3721], ["C", 0.6667, 0.1667, 0.3721], ["C", 0.8333, 0.5, 0.3721], ["C", 0.0, 0.8333, 0.3721], ["C", 0.0, 0.3333, 0.3721], ["H", 0.1667, 0.6667, 0.3482], ["H", 0.3333, 0.0, 0.3482], ["H", 0.1667, 0.1667, 0.3482], ["H", 0.3333, 0.5, 0.3482], ["H", 0.5, 0.8333, 0.3482], ["H", 0.5, 0.3333, 0.3482], ["H", 0.6667, 0.6667, 0.3482], ["H", 0.8333, 0.0, 0.3482], ["H", 0.6667, 0.1667, 0.3482], ["H", 0.8333, 0.5, 0.3482], ["H", 0.0, 0.8333, 0.3482], ["H", 0.0, 0.3333, 0.3482], ["Si", 0.9997, 0.5007, 0.0012], ["Si", 0.1641, 0.8311, 0.0007], ["Si", 0.9975, 0.0011, 0.9997], ["Si", 0.1639, 0.331, 0.9998], ["Si", 0.3317, 0.6696, 0.9987], ["Si", 0.3289, 0.1661, 0.9994], ["Si", 0.5044, 0.5023, 0.9982], ["Si", 0.6659, 0.836, 0.0022], ["Si", 0.5009, 0.0031, 0.9995], ["Si", 0.6664, 0.3314, 0.9999], ["Si", 0.831, 0.6686, 0.9994], ["Si", 0.8323, 0.1682, 0.0015], ["C", 0.1658, 0.6662, 0.0148], ["C", 0.332, 0.0004, 0.013], ["C", 0.1643, 0.1662, 0.0142], ["C", 0.3337, 0.5008, 0.0115], ["C", 0.4974, 0.8344, 0.0136], ["C", 0.4986, 0.3325, 0.0128], ["C", 0.6658, 0.6681, 0.0144], ["C", 0.8339, 0.0023, 0.0149], ["C", 0.6661, 0.1667, 0.0149], ["C", 0.8324, 0.5013, 0.0133], ["C", 0.9986, 0.8348, 0.0133], ["C", 0.0, 0.3345, 0.0144], ["Si", 0.1666, 0.6664, 0.0563], ["Si", 0.3332, 0.0002, 0.0556], ["Si", 0.1661, 0.1663, 0.056], ["Si", 0.3336, 0.5003, 0.055], ["Si", 0.499, 0.8333, 0.0559], ["Si", 0.4995, 0.333, 0.0554], ["Si", 0.6663, 0.6665, 0.0561], ["Si", 0.8339, 0.0006, 0.0565], ["Si", 0.6663, 0.1664, 0.0564], ["Si", 0.8331, 0.5003, 0.0558], ["Si", 0.9995, 0.8337, 0.0558], ["Si", 0.0001, 0.3335, 0.0563], ["C", 0.1667, 0.5, 0.07], ["C", 0.3333, 0.8333, 0.07], ["C", 0.1667, 1.0, 0.07], ["C", 0.3333, 0.3333, 0.07], ["C", 0.5, 0.6667, 0.07], ["C", 0.5, 0.1667, 0.07], ["C", 0.6667, 0.5, 0.07], ["C", 0.8333, 0.8333, 0.07], ["C", 0.6667, 1.0, 0.07], ["C", 0.8333, 0.3333, 0.07], ["C", 0.0, 0.6667, 0.07], ["C", 0.0, 0.1667, 0.07], ["Si", 0.1667, 0.5, 0.1122], ["Si", 0.3333, 0.8333, 0.1122], ["Si", 0.1667, 1.0, 0.1122], ["Si", 0.3333, 0.3333, 0.1122], ["Si", 0.5, 0.6667, 0.1122], ["Si", 0.5, 0.1667, 0.1122], ["Si", 0.6667, 0.5, 0.1122], ["Si", 0.8333, 0.8333, 0.1122], ["Si", 0.6667, 1.0, 0.1122], ["Si", 0.8333, 0.3333, 0.1122], ["Si", 0.0, 0.6667, 0.1122], ["Si", 0.0, 0.1667, 0.1122], ["C", 0.1667, 0.6667, 0.1262], ["C", 0.3333, 0.0, 0.1262], ["C", 0.1667, 0.1667, 0.1262], ["C", 0.3333, 0.5, 0.1262], ["C", 0.5, 0.8333, 0.1262], ["C", 0.5, 0.3333, 0.1262], ["C", 0.6667, 0.6667, 0.1262], ["C", 0.8333, 0.0, 0.1262], ["C", 0.6667, 0.1667, 0.1262], ["C", 0.8333, 0.5, 0.1262], ["C", 0.0, 0.8333, 0.1262], ["C", 0.0, 0.3333, 0.1262], ["Si", 0.1667, 0.6667, 0.1683], ["Si", 0.3333, 0.0, 0.1683], ["Si", 0.1667, 0.1667, 0.1683], ["Si", 0.3333, 0.5, 0.1683], ["Si", 0.5, 0.8333, 0.1683], ["Si", 0.5, 0.3333, 0.1683], ["Si", 0.6667, 0.6667, 0.1683], ["Si", 0.8333, 0.0, 0.1683], ["Si", 0.6667, 0.1667, 0.1683], ["Si", 0.8333, 0.5, 0.1683], ["Si", 0.0, 0.8333, 0.1683], ["Si", 0.0, 0.3333, 0.1683], ["C", 1.0, 0.5, 0.1822], ["C", 0.1667, 0.8333, 0.1822], ["C", 0.0, 0.0, 0.1822], ["C", 0.1667, 0.3333, 0.1822], ["C", 0.3333, 0.6667, 0.1822], ["C", 0.3333, 0.1667, 0.1822], ["C", 0.5, 0.5, 0.1822], ["C", 0.6667, 0.8333, 0.1822], ["C", 0.5, 1.0, 0.1822], ["C", 0.6667, 0.3333, 0.1822], ["C", 0.8333, 0.6667, 0.1822], ["C", 0.8333, 0.1667, 0.1822], ["Si", 1.0, 0.5, 0.2244], ["Si", 0.1667, 0.8333, 0.2244], ["Si", 0.0, 0.0, 0.2244], ["Si", 0.1667, 0.3333, 0.2244], ["Si", 0.3333, 0.6667, 0.2244], ["Si", 0.3333, 0.1667, 0.2244], ["Si", 0.5, 0.5, 0.2244], ["Si", 0.6667, 0.8333, 0.2244], ["Si", 0.5, 1.0, 0.2244], ["Si", 0.6667, 0.3333, 0.2244], ["Si", 0.8333, 0.6667, 0.2244], ["Si", 0.8333, 0.1667, 0.2244], ["C", 0.1667, 0.6667, 0.2384], ["C", 0.3333, 0.0, 0.2384], ["C", 0.1667, 0.1667, 0.2384], ["C", 0.3333, 0.5, 0.2384], ["C", 0.5, 0.8333, 0.2384], ["C", 0.5, 0.3333, 0.2384], ["C", 0.6667, 0.6667, 0.2384], ["C", 0.8333, 0.0, 0.2384], ["C", 0.6667, 0.1667, 0.2384], ["C", 0.8333, 0.5, 0.2384], ["C", 0.0, 0.8333, 0.2384], ["C", 0.0, 0.3333, 0.2384], ["H", 0.1667, 0.6667, 0.2622], ["H", 0.3333, 0.0, 0.2622], ["H", 0.1667, 0.1667, 0.2622], ["H", 0.3333, 0.5, 0.2622], ["H", 0.5, 0.8333, 0.2622], ["H", 0.5, 0.3333, 0.2622], ["H", 0.6667, 0.6667, 0.2622], ["H", 0.8333, 0.0, 0.2622], ["H", 0.6667, 0.1667, 0.2622], ["H", 0.8333, 0.5, 0.2622], ["H", 0.0, 0.8333, 0.2622], ["H", 0.0, 0.3333, 0.2622], ["O", 0.6997, 0.032, 0.9177], ["Ti", 0.1831, 0.1446, 0.6733], ["O", 0.1537, 0.4943, 0.9178], ["Ti", 0.6791, 0.6006, 0.9339], ["O", 0.5055, 0.5068, 0.6465], ["O", 0.3187, 0.6806, 0.9622], ["O", 0.1131, 0.7878, 0.7966], ["Ti", 0.1153, 0.8712, 0.8834], ["O", 0.0605, 0.0719, 0.7105], ["O", 0.2352, 0.4039, 0.8637], ["O", 0.7111, 0.8627, 0.7028], ["O", 0.04, 0.877, 0.7468], ["O", 0.337, 0.3202, 0.69], ["O", 0.8022, 0.635, 0.8028], ["Ti", 0.0532, 0.4811, 0.7242], ["O", 0.9778, 0.1191, 0.8591], ["O", 0.2407, 0.8804, 0.8555], ["O", 0.5187, 0.5704, 0.9051], ["Ti", 0.3024, 0.5653, 0.7821], ["O", 0.9739, 0.5233, 0.6485], ["O", 0.1427, 0.3087, 0.9632], ["O", 0.7306, 0.9151, 0.8115], ["O", 0.5654, 0.2054, 0.9064], ["Ti", 0.3109, 0.2611, 0.8021], ["O", 0.2544, 0.1768, 0.8404], ["O", 0.9247, 0.2991, 0.7332], ["Ti", 0.7348, 0.2606, 0.7222], ["O", 0.7823, 0.2495, 0.8629], ["O", 0.1563, 0.0486, 0.9017], ["Ti", 0.3179, 0.5116, 0.8963], ["O", 0.1903, 0.8341, 0.6467], ["O", 0.565, 0.2534, 0.7032], ["O", 0.4986, 0.3708, 0.8044], ["O", 0.4118, 0.6992, 0.8809], ["O", 0.2687, 0.158, 0.7664], ["O", 0.1138, 0.7343, 0.9082], ["O", 0.677, 0.8545, 0.9661], ["Ti", 0.2726, 0.8384, 0.818], ["Ti", 0.2134, 0.0341, 0.7363], ["O", 0.6446, 0.2114, 0.7579], ["O", 0.6715, 0.3176, 0.9638], ["O", 0.3145, 0.6953, 0.8095], ["O", 0.9541, 0.8393, 0.8645], ["Ti", 0.8075, 0.9676, 0.939], ["O", 0.7227, 0.9478, 0.8686], ["O", 0.0955, 0.6932, 0.699], ["O", 0.8436, 0.3122, 0.9156], ["O", 0.2462, 0.0156, 0.6929], ["Ti", 0.5138, 0.7727, 0.7204], ["Ti", 0.6019, 0.7491, 0.8835], ["O", 0.8642, 0.4622, 0.7082], ["Ti", 0.9055, 0.5955, 0.6785], ["Ti", 0.6366, 0.5423, 0.8238], ["O", 0.0353, 0.0233, 0.6472], ["Ti", 0.9986, 0.3346, 0.9368], ["O", 0.5286, 0.5106, 0.9623], ["O", 0.9902, 0.0107, 0.9623], ["O", 0.1865, 0.4754, 0.6995], ["O", 0.5323, 0.6274, 0.8015], ["Ti", 0.6814, 0.6862, 0.6756], ["O", 0.7427, 0.5073, 0.9112], ["O", 0.6757, 0.5217, 0.6888], ["Ti", 0.1742, 0.2108, 0.8715], ["O", 0.7552, 0.8034, 0.9159], ["O", 0.9815, 0.1651, 0.9169], ["O", 0.8343, 0.1732, 0.9645], ["O", 0.516, 0.9937, 0.6472], ["O", 0.2442, 0.3839, 0.7954], ["O", 0.4949, 0.6254, 0.6935], ["O", 0.3026, 0.1608, 0.9629], ["O", 0.4396, 0.6443, 0.7507], ["O", 0.5749, 0.91, 0.7569], ["Ti", 0.6666, 0.9989, 0.6686], ["O", 0.8216, 0.6677, 0.6459], ["O", 0.6689, 0.8298, 0.6468], ["O", 0.1524, 0.5505, 0.7585], ["O", 0.8132, 0.1373, 0.6473], ["O", 0.319, 0.6281, 0.647], ["Ti", 0.4993, 0.0295, 0.7654], ["O", 0.6873, 0.0932, 0.7027], ["Ti", 0.9541, 0.8028, 0.7869], ["Ti", 0.3169, 0.4872, 0.6731], ["O", 0.7909, 0.8166, 0.7586], ["O", 0.4257, 0.0024, 0.8023], ["O", 0.3446, 0.1779, 0.6463], ["O", 0.183, 0.3207, 0.6475], ["O", 0.154, 0.8094, 0.9646], ["Ti", 0.897, 0.897, 0.7221], ["O", 0.2735, 0.3122, 0.9108], ["O", 0.9808, 0.9459, 0.8097], ["O", 0.8217, 0.6704, 0.9633], ["O", 0.5142, 0.0218, 0.9632], ["O", 0.0122, 0.4993, 0.9638], ["Ti", 0.636, 0.7985, 0.7825], ["O", 0.8807, 0.7643, 0.6958], ["O", 0.6521, 0.4295, 0.8541], ["O", 0.4143, 0.8312, 0.6978], ["Ti", 0.2557, 0.8492, 0.6842], ["Ti", 0.8559, 0.9171, 0.8431], ["Ti", 0.7046, 0.3554, 0.8848], ["O", 0.651, 0.332, 0.646], ["Ti", 0.6465, 0.1685, 0.9389], ["O", 0.3404, 0.9667, 0.7416], ["Ti", 0.1589, 0.6699, 0.942], ["Ti", 0.5244, 0.3361, 0.6746], ["O", 0.6767, 0.7027, 0.8518], ["Ti", 0.1741, 0.164, 0.9369], ["Ti", 0.8297, 0.1386, 0.8832]]}, "definitions": "The barrier for holes is the channel's valence edge less the insulator's, and that for electrons is the insulator's conduction edge less the channel's. By our own rule, the glass's valence edge passes over one filled level for every 20 anions, which in oxides usually puts it 0.2 to 0.7 eV under the highest, and with nitrogen can put it further. Its conduction edge passes over up to as many empty levels that are spread over fewer than ten atoms.", "notes_on_the_results": {"known_limit": "Against 12 measured cases on GaN and SiC, ten of this method's conduction edges were within about 0.8 eV, as often high as low. MgO's was about 3 eV too low, and that of an oxide of Al and Ti 1.5 eV too high. So a change in the barrier for electrons between insulators was no better than predicting none. "}, "run_times": ["r²SCAN and HSE06 on the channel's crystal (8 atoms): 8 s on 16 vCPUs (Intel Xeon).", "melt, quench and vibrations of the glass with PET-MAD, 6 runs (105 atoms): 1,273 to 3,228 s each on 4 vCPUs (AMD EPYC, Intel Xeon).", "r²SCAN relaxation of the glass in the DFT code, 6 runs (105 atoms): 143 to 1,404 s each on 16 vCPUs (AMD EPYC, Intel Xeon).", "levels of the glass in the DFT code, once with HSE06 and twice with dielectric-dependent PBE0, 6 runs (105 atoms): 282 to 732 s each on 16 vCPUs (AMD EPYC).", "melt and quench of the insulator on the channel with PET-MAD, 10 runs (276 atoms): 699 to 2,722 s each on 16 vCPUs (AMD EPYC, Intel Xeon).", "r²SCAN relaxation of the stack in the DFT code, 10 runs (372 atoms): 175 to 403 s each on 16 vCPUs (AMD EPYC, Intel Xeon)."]}